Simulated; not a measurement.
{"formula": "In4SnTe7", "space_group": "Pmn2_1", "property": "orbital make-up of the electronic states", "method": {"name": "r²SCAN+rVV10, with Löwdin's projections of the states", "program": "our DFT code", "known_error": "In our tests on 61 crystals, our DFT code and VASP agreed within 0.05 eV on a centre and 1 point on a share nine times in ten, but another choice of orbitals often changes a share by 10 to 60% of itself, and typically moves a centre by 0.1 eV, or by 0.3 for an early metal's d and 0.7 for a metal's p."}, "notes": ["Our DFT code projects the states on free atoms' orbitals, made orthogonal by Löwdin's method, and our own script averages over energy, so counts and shares are approximate.", "A shell's centre is the mean energy of the middle 80% of its filled states, over all its element's atoms, and its marks are the means around their 10% and 90% points. Its count includes its share of the bonds, so a formally empty shell has one too.", "Energies are from the valence-band top, and states are counted down to −17 eV. A shell may have gaps between its marks, so its centre is a mean and needn't be a level. Weight in a distant band can pull a mark far out, and the centre too.", "The shares of the highest filled and the lowest empty state are means over any states that are degenerate with them. Those within 0.3 eV can differ, since a flatter band nearby can outweigh that state.", "The rest of the states lies in shells that aren't named, such as most elements' outer s, or in no orbital, as between the atoms.", "These states are calculated without spin–orbit coupling, which would split In 5p, Sn 5p and Te 5p.", "The remaining notes are on the crystal's structure and ground state.", "Without spin–orbit coupling, a narrow gap in r²SCAN+rVV10 of a compound of Sb, Te, Hg or Tl can be too wide as well as too narrow."], "values": {"filled_shells": {"In 5s": {"electrons_per_atom": 1.1, "centre_eV": -6.06, "lower_mark_eV": -11.3, "upper_mark_eV": -3.8}, "In 5p": {"electrons_per_atom": 1.7, "centre_eV": null, "lower_mark_eV": null, "upper_mark_eV": -1.4}, "Sn 5s": {"electrons_per_atom": 1.9, "centre_eV": -6.05, "lower_mark_eV": -8.6, "upper_mark_eV": -1.5}, "Sn 5p": {"electrons_per_atom": 1.9, "centre_eV": null, "lower_mark_eV": null, "upper_mark_eV": -1.0}, "Te 5s": {"electrons_per_atom": 1.7, "centre_eV": -10.86, "lower_mark_eV": -11.8, "upper_mark_eV": -6.8}, "Te 5p": {"electrons_per_atom": 4.3, "centre_eV": -2.34, "lower_mark_eV": -5.1, "upper_mark_eV": -0.6}}, "shares_within_0.3_eV_of_the_valence_band_top_percent": {"Te 5p": 91, "In 5p": 3, "Te 5s": 1, "In 5s": 1, "Sn 5p": 1, "the rest": 2}, "shares_within_0.3_eV_of_the_conduction_band_bottom_percent": {"Te 5p": 36, "In 5s": 29, "Sn 5p": 15, "In 5p": 10, "Te 5s": 4, "the rest": 5}, "shares_of_the_highest_filled_state_percent": {"Te 5p": 96, "In 5p": 1, "the rest": 2}, "shares_of_the_lowest_empty_state_percent": {"Te 5p": 37, "In 5s": 32, "Sn 5p": 15, "In 5p": 8, "Te 5s": 3, "the rest": 5}}, "structure": {"cell": {"a": 17.086, "b": 7.496, "c": 7.067}, "sites": [["In", "4b", 0.1246, 0.1599, 0], ["In", "4b", 0.2474, 0.6754, 0.0017], ["Sn", "2a", 0, 0.44, 0.5352], ["Te", "2a", 0, 0.3849, 0.1099], ["Te", "4b", 0.1124, 0.148, 0.5979], ["Te", "4b", 0.1126, 0.8205, 0.1426], ["Te", "4b", 0.2294, 0.6862, 0.6022]], "relaxed_in": "r²SCAN+rVV10", "starting_structure": "a calculated one from the Alexandria database"}, "ground_state": {"method": "r²SCAN+rVV10", "program": "our DFT code", "energy_above_hull_meV_per_atom": 37, "magnetic_order": "none"}, "notes_on_the_results": {"notes": ["Part of In 5p lies far down, among the s bands, which pull its lower mark down to −11.2 eV, and can pull its centre too, which comes out at −4.48 eV, so neither is given as a value.", "Part of Sn 5p lies far down, among the s bands, which pull its lower mark down to −8.4 eV, and can pull its centre too, which comes out at −2.61 eV, so neither is given as a value."]}, "run_times": {"this_property": ["Our DFT code, r²SCAN+rVV10 single point with density of states (24 atoms, 48 k-points, 256-point k-mesh for the density of states): 5.3 min on 16 vCPUs (AMD EPYC)."]}}